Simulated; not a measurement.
{"formula": "LaAlO3", "space_group": "Cmcm", "property": "point defect", "of": {"defect": "interstitial Al"}, "method": {"name": "DD-RSH-CAM supercell at one k-point, with the atoms held where r²SCAN left them after a search in PBEsol, and corrected for its size", "program": "VASP 6.6.1, with our DFT code for the band gap and the permittivities, and pydefect 0.10.1 for the correction"}, "notes": ["Charges from +3 to +1 were calculated, in a supercell of 90 atoms whose images lie 10.2 Å apart. There, at one mean-value k-point, away from Γ, VASP relaxed eight defect structures with PBEsol, and then, with r²SCAN, the best at each charge that the defect held. A relaxation stops, often at its first step in the second functional, once it is predicted to gain under 4 meV more in the first or 8 meV in the second, and that gain is counted. One that runs out of steps may have up to 50 meV left. The size correction (after Kumagai and Oba) uses a static permittivity of 10.8 to 15.0 by axis.", "Only its likeliest places were calculated, so a lower one may have been missed. Only the nearest neighbours are listed, so longer bonds may be left out.", "In our tests on nine oxides of Zn, Cd or main-group metals, DD-RSH-CAM's gap was always wider than the measured one, by 0.7 eV on average. So this gap may be too wide, and levels may lie nearer one edge or both than is given.", "The remaining notes are on the crystal's structure and ground state.", "The gap in r²SCAN is typically 20 to 30% too narrow, by our tests."], "caution": "Some of these results are doubtful; see the notes after them.", "structure": {"cell": {"a": 12.304, "b": 7.095, "c": 10.177}, "sites": [["La", "4a", 0, 0, 0], ["La", "8e", 0.3292, 0, 0], ["Al", "4c", 0, 0.406, 0.25], ["Al", "8g", 0.1289, 0.7944, 0.25], ["O", "4c", 0, 0.9042, 0.25], ["O", "8f", 0, 0.3118, 0.0911], ["O", "8g", 0.1191, 0.5458, 0.25], ["O", "16h", 0.1773, 0.1565, 0.5936]], "relaxed_in": "r²SCAN", "starting_structure": "a calculated one from the Alexandria database"}, "values": {"host_band_gap_eV": 7.79, "stable_charges": null, "transition_levels": [{"charges": "+3/+1", "above_valence_band_eV": 5.7, "below_conduction_band_eV": 2.09}, {"charges": "+1/0", "above_valence_band_eV": null, "below_conduction_band_eV": null}]}, "ground_state": {"method": "r²SCAN", "program": "our DFT code", "energy_above_hull_meV_per_atom": 50, "magnetic_order": "none"}, "notes_on_the_results": {"notes": ["VASP then ran DD-RSH-CAM on three of the defect's structures and on the perfect cell, with the atoms held. Those are the states that were stable in r²SCAN or might become so, and the hybrid hasn't tested any other charge. The valence-band top is the perfect cell's highest level, moved by r²SCAN's step from its k-point to the true top, and the gap of 7.8 eV is DD-RSH-CAM's by our DFT code. DD-RSH-CAM's share of exact exchange falls from 100% at short range to 30% at long range, which is the inverse of the crystal's electronic permittivity, and is half way between at 0.4 Å.", "The study in r²SCAN has these doubts. No charge more negative than +1 was calculated. The defect may rearrange again to take more carriers, so which of those are stable isn't known. The hybrid ran only on its structures, so a level beside a charge of 0 isn't settled here either.", "As the Fermi level rises through the gap, the defect's charge seems to go from +3 to +1, then 0. (+3/+1) lies 5.70 eV above the valence-band top and 2.09 eV below the conduction-band bottom. It takes more than one electron at once (negative U), and there the charge +2 lies 0.22 eV higher. (+1/0) isn't settled: at a charge of 0, its electron might trap itself in so polar a crystal, and no distortion that would trap it was calculated. It isn't known whether the defect can turn negative.", "Counting from the valence-band top, the study from r²SCAN's energies, in HSE06's gap of 6.1 eV, has (+3/+1) at 4.37 eV; (+1/0) not settled. That puts (+3/+1) 1.71 eV below HSE06's conduction-band bottom. Not all of that study's levels are settled.", "At a charge of +3, it has 4 O at 1.74 to 1.77 Å. At a charge of +1, it has 3 O at 1.90 Å.", "Much of the conduction-band bottom lies on La, whose 4f levels r²SCAN misplaces, so the defect's levels are less sure than usual.", "The remaining notes are on the crystal's structure and ground state.", "The crystal lies 50 meV per atom above another structure of this formula, a measured one (COD 1521190) in space group R-3c."], "on_the_method": {"known_error": "This sort of defect wasn't checked systematically, but donors' levels deeper than 0.1 eV were 0.4 eV from measured ones on average, and anion vacancies' 0.2 eV."}}, "run_times": {"this_property": ["Our DFT code, r²SCAN DFPT permittivity and Born charges with their ground state (30 atoms, 24 k-points, further k-points of its own for the field's response): 21 s on 16 vCPUs (AMD EPYC).", "Our DFT code, RPA@r²SCAN dielectric matrix at one q-point with its ground state (30 atoms, 3 k-points, 1,853 empty bands, 150 eV screening cutoff): 52 s on 16 vCPUs (AMD EPYC).", "Our DFT code, DD-RSH-CAM single point (30 atoms, 18 k-points): 87 s on 16 vCPUs (AMD EPYC).", "Our DFT code, DD-RSH-CAM's screened stand-in single point with band energies (30 atoms, 18 k-points, bands at 1 k-point): 93 s on 16 vCPUs (AMD EPYC).", "Our DFT code, r²SCAN single point (30 atoms, 24 k-points): 14 s on 4 vCPUs (AMD EPYC).", "Our DFT code, HSE06 single point with band energies (30 atoms, 18 k-points, bands at 1 k-point): 3.4 min on 16 vCPUs (AMD EPYC).", "Our DFT code, r²SCAN single point with band energies (30 atoms, 48 k-points, bands at 4 k-points): 19 s on 4 vCPUs (AMD EPYC).", "Our DFT code, r²SCAN DFPT Γ-point phonons, permittivity and Born charges with their ground state (30 atoms, 24 k-points, further k-points of its own for the field's response): 66 s on 16 vCPUs (AMD EPYC).", "pydefect, finite-size charge corrections, 14 runs: 2 to 4 s each on 4 vCPUs, summing to 37 s.", "Its runs, timed or not, include those on the perfect crystal, and the semilocal search for the defect's structures."]}}